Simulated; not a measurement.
{"formula": "La2ScAlO6", "space_group": "P2_1/c", "property": "point defect", "of": {"defect": "Si on Al's site"}, "method": {"name": "HSE06 supercell at one k-point, with the atoms held where r²SCAN left them after a search in PBEsol, and corrected for its size", "program": "VASP 6.6.1, with our DFT code for the band gap and the permittivities, and pydefect 0.10.1 for the correction"}, "notes": ["Charges from +1 to −1 were calculated, in a supercell of 80 atoms whose images lie 11.1 Å apart. There, at one mean-value k-point, away from Γ, VASP relaxed ten defect structures with PBEsol, and then, with r²SCAN, the best at each charge that the defect held. A relaxation stops, often at its first step in the second functional, once it is predicted to gain under 4 meV more in the first or 8 meV in the second, and that gain is counted. One that runs out of steps may have up to 50 meV left. The size correction (after Kumagai and Oba) uses a static permittivity of 26 to 30 by axis.", "Only the nearest neighbours are listed, so longer bonds may be left out.", "The remaining notes are on the crystal's structure and ground state.", "The gap in r²SCAN is typically 20 to 30% too narrow, by our tests."], "caution": "Some of these results are doubtful; see the notes after them.", "structure": {"cell": {"a": 5.555, "b": 5.548, "c": 9.593, "beta": 125.12}, "sites": [["La", "4e", 0.257, 0.0227, 0.7509], ["Sc", "2a", 0, 0, 0], ["Al", "2d", 0.5, 0, 0.5], ["O", "4e", 0.1869, 0.0118, 0.2605], ["O", "4e", 0.2743, 0.7136, 0.0391], ["O", "4e", 0.3273, 0.2322, 0.0394]], "relaxed_in": "r²SCAN", "starting_structure": "a calculated one from the Alexandria database"}, "values": {"host_band_gap_eV": 5.91, "stable_charges": [1, 0], "further_charges_may_be_stable": true, "transition_levels": [{"charges": "+1/0", "above_valence_band_eV": null, "below_conduction_band_eV": null}]}, "ground_state": {"method": "r²SCAN", "program": "our DFT code", "energy_above_hull_meV_per_atom": 17, "magnetic_order": "none"}, "notes_on_the_results": {"notes": ["VASP then ran HSE06 on two of the defect's structures and on the perfect cell, with the atoms held. Those are the states that were stable in r²SCAN or might become so, and the hybrid hasn't tested any other charge. The valence-band top is the perfect cell's highest level, moved by r²SCAN's step from its k-point to the true top, and the gap of 5.9 eV is HSE06's by our DFT code.", "As the Fermi level rises through the gap, the defect's charge goes from +1 to 0. (+1/0) isn't settled: at a charge of 0, the study in r²SCAN, with self-interaction taken out, traps its electron, and the hybrid binds it less than that study does, and by under 0.6 eV if at all, on a structure from that study. It isn't known whether the defect can turn negative.", "Counting from the valence-band top, the study from r²SCAN's energies, in the same gap, has (+1/0) at 5.03 eV. That study's energy at a charge of 0 isn't plain r²SCAN's, whose self-interaction tends to spread a carrier. The trapped electron's energy is taken from its orbital, as calculated in the same structure without that carrier.", "At a charge of +1, it has 6 O at 1.82 Å, where Al had 6 O at 1.92 Å.", "With self-interaction taken out, the study in r²SCAN traps an electron 0.88 eV from the conduction-band bottom, at a charge of 0. Methods can differ by half an eV or more on such a carrier, even on one structure.", "Much of the conduction-band bottom lies on La, whose 4f levels r²SCAN misplaces, so the defect's levels are less sure than usual. At a charge of −1 the extra electrons spread widely from each of the search's usual starting structures that settled in PBEsol, whose conduction band lies too low. So four distorted starting structures were relaxed again at a k-point where that band lies 0.10 eV higher. None gave a settled structure with those electrons localised in the gap. A DX centre isn't ruled out.", "These further numbers aren't settled. A state at a charge of 0 isn't counted, since a carrier is bound less than in r²SCAN with its self-interaction taken out. If it is counted, then by HSE06's own states, at +1 and 0, (+1/0) lies 0.04 eV below the conduction-band bottom. The energy of so spread an electron depends on the cell. At its one k-point, the perfect crystal's lowest empty level lies 0.25 eV above the conduction-band bottom, and the electron gains up to 0.14 eV by exchange with itself.", "No starting structure put a second electron into the first one's distortion, so a state with two may lie lower than any here, which would deepen its level or add one.", "HSE06 often makes so wide a gap too narrow, by a few tenths of an eV or, in the widest, by over 2 eV, so levels may lie further from one edge or both than is given, and one just inside the true gap may be missed."], "on_the_method": {"known_error": "Twenty donors' levels were 0.13 eV from measured ones on average, but the eight deeper than 0.1 eV were 0.3 off and the worst 1.2."}}, "run_times": {"this_property": ["Our DFT code, r²SCAN single point (20 atoms, 36 k-points): 9 s on 4 vCPUs (Intel Xeon).", "Our DFT code, HSE06 single point with band energies (20 atoms, 24 k-points, bands at 4 k-points): 1.7 min on 16 vCPUs (AMD EPYC).", "Our DFT code, r²SCAN single point with band energies (20 atoms, 72 k-points, bands at 4 k-points): 17 s on 4 vCPUs (Intel Xeon).", "Our DFT code, r²SCAN DFPT Γ-point phonons, permittivity and Born charges with their ground state (20 atoms, 36 k-points, further k-points of its own for the field's response): 44 s on 16 vCPUs (AMD EPYC).", "pydefect, finite-size charge corrections, 16 runs: 2 to 3 s each on 4 vCPUs, summing to 37 s.", "Its runs, timed or not, include those on the perfect crystal, and the semilocal search for the defect's structures."]}}